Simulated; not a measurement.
{"material": "Co(0001) on Ta₃N₅(011) (pseudobrookite structure)", "family": "metal films on covalent crystals", "design": {"metal": "Co(0001)", "substrate": "Ta3N5(011)"}, "interface": "Co(0001) on Ta₃N₅(011) (pseudobrookite structure)", "metal_structure": "hcp", "model": "A clean film on a clean face, at 0 K. It is strained to a common cell with at least six of its atoms to a layer, and never to a smaller one or a multiple of that, even where the two lattices match, so it usually meets the face at many different sites. The work of adhesion is the work to part them, or twice the metal's surface energy if that is less. The contact angle follows from it by the Young–Dupré equation.", "method": "r²SCAN+rVV10 with PAW at 450 eV, in the DFT code. The learned potential PET-MAD searched for the face's reconstruction and the film's placing, and DFT relaxed the lowest that it found, with the ceramic's lower half held and the film's outer layers rigid. There is no dipole correction. Each material's crystal and surface energy, and an insulator's band edges, were calculated once beforehand, and aren't among this design's timed runs.", "check_against_measurements": {"summary": "This method failed its check. The work of adhesion was compared with published wetting, mostly read at second hand. Nearly all is of liquid drops, whose works were divided by 0.78, the median ratio of the liquids' measured tensions to the calculated surface energies. On 27 pairs, changes were 0.65 J/m² off, where 0.45 was allowed and predicting none gives 0.61, and the values were 0.7 J/m² too high on average, perhaps because the measured faces were oxidised. Changes of metal on one crystal were 0.44 off, against 0.70, and changes of crystal 0.92, against 0.36. The angle was not scored, and the height and the barrier are unchecked. Only six of the listed crystals were compared, and no film of Sb, Bi or a compound.", "properties": {}}, "warnings": ["A barrier below about 1 eV may be no barrier at all, since r²SCAN's Fermi level stops near its own conduction edge, which lies up to 0.8 eV below HSE06's.", "The pair was screened for reactions by a potential with no spin, which can miss this metal's."], "work_of_adhesion_J_per_m2": 2.09, "work_to_part_J_per_m2": 2.09, "work_to_part_before_sides_relax_J_per_m2": 3.18, "work_to_part_by_PET_MAD_J_per_m2": 2.21, "given_back_as_sides_relax_J_per_m2": {"film": 0.45, "ceramic": 0.64}, "contact_angle_degrees": 100, "metal_surface_energy_J_per_m2": 2.55, "ceramic_surface_energy_mean_of_both_faces_J_per_m2": 1.81, "first_layer_above_highest_ceramic_atom_angstrom": 1.11, "first_layer_to_nearest_ceramic_atom": {"Co–N": {"least_angstrom": 1.88, "mean_angstrom": 2.28, "film_atoms": 21, "film_atoms_near_the_least": 15, "near_means_within_angstrom": 0.35}, "Co–Ta": {"least_angstrom": 2.4, "mean_angstrom": 2.92, "film_atoms": 21, "film_atoms_near_the_least": 9, "near_means_within_angstrom": 0.35}}, "in_the_top_angstrom_of_a_cell_of_the_bare_face": "2 N and 1 Ta", "area_angstrom2": 112.2, "film_principal_strains": [0.0465, -0.0292], "angle_as_laid_between_film_shortest_in_plane_bond_and_face_shortest_repeat_degrees": 0.0, "k_mesh": [4, 2, 1], "electron_barrier_with_HSE06_edges_eV": 0.17, "ceramic_HSE06_gap_on_its_mesh_eV": 2.29, "barrier_range_over_the_middle_atoms_eV": 0.81, "barrier_definition": "The bulk's HSE06 conduction edge, lined up on the electrostatic potential at the slab's middle atoms, less the slab's r²SCAN+rVV10 Fermi level. The range is the span of those atoms' line-ups. That span is between single sites of a thin, relaxed slab, and isn't the mean's error. In 173 test designs the innermost atoms alone moved the mean by at most about 0.25 eV.", "bulk_HSE06_and_r2SCAN_edges_seconds_on_16_CPUs": 50, "crystals": ["Ta₃N₅ is indexed in Cmcm, with a = 3.869 Å, b = 10.242 Å, c = 10.269 Å, as DFT relaxed it. It started from the Crystallography Open Database's entry 1005006, which PET-MAD relaxed first."], "structure_relaxed_by_PET_MAD": {"cell_angstrom": [[-7.737, 0.0, 0.0], [-3.869, -14.504, 0.0], [0.0, 0.0, 29.048]], "elements": ["N", "N", "Ta", "Ta", "N", "N", "N", "N", "Ta", "Ta", "N", "N", "Ta", "Ta", "N", "N", "N", "N", "Ta", "Ta", "N", "N", "Ta", "Ta", "N", "N", "N", "N", "Ta", "Ta", "N", "N", "N", "N", "Ta", "Ta", "N", "N", "N", "N", "Ta", "Ta", "N", "N", "Ta", "Ta", "N", "N", "N", "N", "Ta", "Ta", "N", "N", "Ta", "Ta", "N", "N", "N", "N", "Ta", "Ta", "N", "N", "N", "N", "Ta", "Ta", "N", "N", "N", "N", "Ta", "Ta", "N", "N", "Ta", "Ta", "N", "N", "N", "N", "Ta", "Ta", "N", "N", "Ta", "Ta", "N", "N", "N", "N", "Ta", "Ta", "N", "N", "Co", "Co", "Co", "Co", "Co", "Co", "Co", "Co", "Co", "Co", "Co", "Co", "Co", "Co", "Co", "Co", "Co", "Co", "Co", "Co", "Co", "Co", "Co", "Co", "Co", "Co", "Co", "Co", "Co", "Co", "Co", "Co", "Co", "Co", "Co", "Co", "Co", "Co", "Co", "Co", "Co", "Co", "Co", "Co", "Co", "Co", "Co", "Co", "Co", "Co", "Co", "Co", "Co", "Co", "Co", "Co", "Co", "Co", "Co", "Co", "Co", "Co", "Co", "Co", "Co", "Co", "Co", "Co", "Co", "Co", "Co", "Co", "Co", "Co", "Co", "Co", "Co", "Co", "Co", "Co", "Co", "Co", "Co", "Co"], "positions_angstrom": [[-3.87, -14.018, 5.5], [-7.739, -14.018, 5.5], [-5.804, -14.199, 6.056], [-9.673, -14.199, 6.056], [-7.738, -7.69, 6.424], [-3.87, -7.69, 6.424], [-5.804, -5.202, 6.699], [-1.935, -5.202, 6.699], [-7.738, -5.912, 7.091], [-3.869, -5.912, 7.091], [-5.804, -1.407, 6.981], [-1.935, -1.407, 6.981], [-5.804, -3.302, 7.47], [-1.935, -3.302, 7.47], [-7.738, -10.848, 7.608], [-3.87, -10.848, 7.608], [-7.738, -3.711, 7.864], [-3.869, -3.711, 7.864], [-5.804, -11.228, 8.118], [-9.673, -11.228, 8.118], [-5.804, -13.342, 7.839], [-9.673, -13.342, 7.839], [-7.738, -8.68, 8.02], [-3.87, -8.68, 8.02], [-5.804, -9.166, 8.497], [-9.672, -9.166, 8.497], [-7.738, -6.722, 8.84], [-3.869, -6.722, 8.84], [-5.804, -0.456, 8.973], [-1.935, -0.456, 8.973], [-5.804, -2.672, 9.39], [-1.935, -2.672, 9.39], [-7.738, -0.794, 9.492], [-3.869, -0.794, 9.492], [-7.738, -3.066, 9.862], [-3.869, -3.066, 9.862], [-5.804, -11.399, 10.029], [-9.673, -11.399, 10.029], [-7.738, -8.938, 10.435], [-3.869, -8.938, 10.435], [-5.803, -9.448, 10.703], [-9.672, -9.448, 10.703], [-7.737, -4.803, 10.712], [-3.869, -4.803, 10.712], [-7.737, -6.84, 10.85], [-3.869, -6.84, 10.85], [-5.803, -14.38, 11.139], [-9.672, -14.38, 11.139], [-5.803, -7.319, 11.331], [-9.672, -7.319, 11.331], [-7.726, -0.331, 11.672], [-3.869, -0.332, 11.656], [-7.754, -2.348, 11.798], [-3.861, -2.353, 11.804], [-5.826, -12.305, 11.826], [-9.674, -12.296, 11.843], [-7.761, -12.78, 12.154], [-3.888, -12.78, 12.215], [-5.88, -10.368, 12.45], [-9.66, -10.381, 12.472], [-7.72, -4.106, 12.619], [-3.851, -4.105, 12.638], [-7.727, -6.325, 12.898], [-3.856, -6.314, 12.948], [-5.788, -4.434, 13.133], [-1.916, -4.445, 13.137], [-5.801, -6.622, 13.341], [-1.917, -6.638, 13.343], [-7.615, -0.423, 13.774], [-3.842, -0.425, 13.763], [-5.864, -12.546, 14.007], [-9.694, -12.578, 14.111], [-7.772, -13.015, 14.625], [-3.975, -13.003, 14.546], [-5.699, -8.404, 14.212], [-9.706, -8.415, 14.224], [-5.824, -10.464, 14.41], [-9.724, -10.513, 14.433], [-7.708, -3.279, 14.603], [-3.839, -3.41, 14.669], [-7.758, -10.883, 15.065], [-3.915, -10.874, 14.89], [-5.82, -3.879, 15.207], [-1.849, -3.9, 15.197], [-6.016, -5.862, 15.381], [-1.588, -5.869, 15.387], [-7.695, -1.409, 15.454], [-3.818, -1.489, 15.388], [-5.752, -1.918, 16.049], [-1.903, -1.973, 16.048], [-7.672, -14.054, 16.385], [-4.636, -13.957, 16.255], [-5.798, -7.692, 16.034], [-9.441, -7.711, 16.024], [-7.613, -8.478, 16.609], [-3.747, -7.727, 16.61], [-4.922, -11.256, 17.622], [-6.17, -13.288, 17.267], [-7.619, -15.328, 17.814], [-2.447, -2.958, 17.637], [-3.733, -4.95, 17.744], [-4.868, -7.074, 18.056], [-6.353, -9.426, 17.696], [-7.64, -11.315, 16.975], [-8.867, -13.283, 17.592], [-10.169, -15.439, 17.639], [-5.054, -2.964, 17.612], [-6.223, -5.207, 17.325], [-7.606, -7.114, 17.857], [-8.854, -9.394, 17.727], [-10.18, -11.275, 17.688], [-11.348, -13.294, 17.599], [-5.03, -15.389, 17.579], [-7.61, -3.168, 17.748], [-9.012, -5.206, 17.33], [-2.597, -7.075, 18.06], [-3.714, -9.232, 17.66], [-5.027, -9.853, 19.601], [-6.365, -11.858, 19.389], [-7.583, -13.878, 19.664], [-6.291, -16.0, 19.634], [-3.744, -3.543, 19.568], [-5.063, -5.563, 19.664], [-6.327, -7.743, 19.716], [-7.592, -9.804, 19.709], [-8.847, -11.851, 19.525], [-10.153, -13.946, 19.56], [-8.89, -16.005, 19.662], [-6.282, -3.564, 19.616], [-7.605, -5.542, 19.535], [-8.875, -7.743, 19.72], [-10.184, -9.843, 19.617], [-3.729, -11.904, 19.596], [-5.044, -13.926, 19.579], [-11.485, -16.009, 19.597], [-8.932, -3.576, 19.611], [-2.416, -5.566, 19.668], [-3.736, -7.807, 19.827], [-5.022, -11.218, 21.544], [-6.311, -13.29, 21.544], [-7.601, -15.362, 21.544], [-2.443, -2.93, 21.544], [-3.732, -5.002, 21.544], [-5.022, -7.074, 21.544], [-6.311, -9.146, 21.544], [-7.601, -11.218, 21.544], [-8.89, -13.29, 21.544], [-10.18, -15.362, 21.544], [-5.022, -2.93, 21.544], [-6.311, -5.002, 21.544], [-7.601, -7.074, 21.544], [-8.89, -9.146, 21.544], [-10.18, -11.218, 21.544], [-11.469, -13.29, 21.544], [-5.022, -15.362, 21.544], [-7.601, -2.93, 21.544], [-8.89, -5.002, 21.544], [-2.443, -7.074, 21.544], [-3.732, -9.146, 21.544], [-5.022, -9.837, 23.548], [-6.311, -11.908, 23.548], [-7.601, -13.98, 23.548], [-6.311, -16.052, 23.548], [-3.732, -3.621, 23.548], [-5.022, -5.693, 23.548], [-6.311, -7.765, 23.548], [-7.601, -9.837, 23.548], [-8.89, -11.908, 23.548], [-10.18, -13.98, 23.548], [-8.89, -16.052, 23.548], [-6.311, -3.621, 23.548], [-7.601, -5.693, 23.548], [-8.89, -7.765, 23.548], [-10.18, -9.837, 23.548], [-3.732, -11.908, 23.548], [-5.022, -13.98, 23.548], [-11.469, -16.052, 23.548], [-8.89, -3.621, 23.548], [-2.442, -5.693, 23.548], [-3.732, -7.765, 23.548]]}, "structure_relaxed_by_DFT": {"cell_angstrom": [[-7.737, 0.0, 0.0], [-3.869, -14.504, 0.0], [0.0, 0.0, 29.048]], "elements": ["N", "N", "Ta", "Ta", "N", "N", "N", "N", "Ta", "Ta", "N", "N", "Ta", "Ta", "N", "N", "N", "N", "Ta", "Ta", "N", "N", "Ta", "Ta", "N", "N", "N", "N", "Ta", "Ta", "N", "N", "N", "N", "Ta", "Ta", "N", "N", "N", "N", "Ta", "Ta", "N", "N", "Ta", "Ta", "N", "N", "N", "N", "Ta", "Ta", "N", "N", "Ta", "Ta", "N", "N", "N", "N", "Ta", "Ta", "N", "N", "N", "N", "Ta", "Ta", "N", "N", "N", "N", "Ta", "Ta", "N", "N", "Ta", "Ta", "N", "N", "N", "N", "Ta", "Ta", "N", "N", "Ta", "Ta", "N", "N", "N", "N", "Ta", "Ta", "N", "N", "Co", "Co", "Co", "Co", "Co", "Co", "Co", "Co", "Co", "Co", "Co", "Co", "Co", "Co", "Co", "Co", "Co", "Co", "Co", "Co", "Co", "Co", "Co", "Co", "Co", "Co", "Co", "Co", "Co", "Co", "Co", "Co", "Co", "Co", "Co", "Co", "Co", "Co", "Co", "Co", "Co", "Co", "Co", "Co", "Co", "Co", "Co", "Co", "Co", "Co", "Co", "Co", "Co", "Co", "Co", "Co", "Co", "Co", "Co", "Co", "Co", "Co", "Co", "Co", "Co", "Co", "Co", "Co", "Co", "Co", "Co", "Co", "Co", "Co", "Co", "Co", "Co", "Co", "Co", "Co", "Co", "Co", "Co", "Co"], "positions_angstrom": [[-3.87, -14.018, 5.5], [-7.739, -14.018, 5.5], [-5.804, -14.199, 6.056], [-9.673, -14.199, 6.056], [-7.738, -7.69, 6.424], [-3.87, -7.69, 6.424], [-5.804, -5.202, 6.699], [-1.935, -5.202, 6.699], [-7.738, -5.912, 7.091], [-3.869, -5.912, 7.091], [-5.804, -1.407, 6.981], [-1.935, -1.407, 6.981], [-5.804, -3.302, 7.47], [-1.935, -3.302, 7.47], [-7.738, -10.848, 7.608], [-3.87, -10.848, 7.608], [-7.738, -3.711, 7.864], [-3.869, -3.711, 7.864], [-5.804, -11.228, 8.118], [-9.673, -11.228, 8.118], [-5.804, -13.342, 7.839], [-9.673, -13.342, 7.839], [-7.738, -8.68, 8.02], [-3.87, -8.68, 8.02], [-5.804, -9.166, 8.497], [-9.672, -9.166, 8.497], [-7.738, -6.722, 8.84], [-3.869, -6.722, 8.84], [-5.804, -0.456, 8.973], [-1.935, -0.456, 8.973], [-5.804, -2.672, 9.39], [-1.935, -2.672, 9.39], [-7.738, -0.794, 9.492], [-3.869, -0.794, 9.492], [-7.738, -3.066, 9.862], [-3.869, -3.066, 9.862], [-5.804, -11.399, 10.029], [-9.673, -11.399, 10.029], [-7.738, -8.938, 10.435], [-3.869, -8.938, 10.435], [-5.803, -9.448, 10.703], [-9.672, -9.448, 10.703], [-7.737, -4.803, 10.712], [-3.869, -4.803, 10.712], [-7.737, -6.84, 10.85], [-3.869, -6.84, 10.85], [-5.803, -14.38, 11.139], [-9.672, -14.38, 11.139], [-5.803, -7.319, 11.331], [-9.672, -7.319, 11.331], [-7.737, -0.347, 11.64], [-3.868, -0.351, 11.665], [-7.738, -2.36, 11.781], [-3.869, -2.36, 11.791], [-5.809, -12.294, 11.82], [-9.666, -12.293, 11.82], [-7.737, -12.79, 12.148], [-3.868, -12.774, 12.15], [-5.834, -10.366, 12.441], [-9.642, -10.366, 12.442], [-7.737, -4.118, 12.629], [-3.869, -4.107, 12.656], [-7.737, -6.331, 12.907], [-3.868, -6.32, 12.941], [-5.803, -4.452, 13.146], [-1.934, -4.452, 13.147], [-5.809, -6.628, 13.38], [-1.929, -6.628, 13.379], [-7.734, -0.435, 13.687], [-3.868, -0.448, 13.748], [-5.806, -12.583, 14.04], [-9.667, -12.584, 14.041], [-7.735, -13.059, 14.536], [-3.869, -13.023, 14.504], [-5.729, -8.413, 14.281], [-9.738, -8.413, 14.281], [-5.783, -10.462, 14.397], [-9.691, -10.463, 14.398], [-7.737, -3.369, 14.615], [-3.869, -3.399, 14.673], [-7.736, -10.884, 14.974], [-3.868, -10.885, 14.858], [-5.83, -3.874, 15.224], [-1.907, -3.875, 15.223], [-6.019, -5.867, 15.384], [-1.714, -5.867, 15.384], [-7.738, -1.416, 15.34], [-3.867, -1.408, 15.453], [-5.816, -1.894, 15.932], [-1.922, -1.896, 15.931], [-7.735, -13.954, 16.304], [-3.885, -14.064, 16.217], [-5.843, -7.655, 16.098], [-9.617, -7.655, 16.098], [-7.731, -8.252, 16.656], [-3.862, -7.605, 16.686], [-5.19, -11.084, 17.71], [-6.52, -13.047, 17.742], [-7.733, -15.135, 17.934], [-2.524, -2.739, 17.769], [-3.863, -4.731, 17.888], [-5.025, -6.887, 18.224], [-6.529, -9.203, 17.987], [-7.737, -11.056, 16.948], [-8.951, -13.048, 17.74], [-10.349, -15.198, 17.629], [-5.202, -2.738, 17.768], [-6.361, -4.988, 17.554], [-7.728, -6.939, 18.055], [-8.934, -9.202, 17.988], [-10.276, -11.083, 17.714], [-11.599, -13.065, 17.808], [-5.114, -15.194, 17.629], [-7.731, -2.994, 17.923], [-9.1, -4.988, 17.557], [-2.697, -6.888, 18.223], [-3.866, -9.104, 17.878], [-5.147, -9.436, 19.862], [-6.504, -11.458, 19.641], [-7.73, -13.541, 19.817], [-6.39, -15.596, 19.784], [-3.861, -3.105, 19.788], [-5.169, -5.204, 19.83], [-6.454, -7.346, 19.959], [-7.731, -9.435, 19.996], [-8.957, -11.459, 19.641], [-10.294, -13.522, 19.76], [-9.071, -15.598, 19.784], [-6.424, -3.186, 19.81], [-7.731, -5.226, 19.72], [-9.007, -7.347, 19.959], [-10.314, -9.435, 19.862], [-3.864, -11.456, 19.765], [-5.169, -13.52, 19.76], [-11.599, -15.614, 19.723], [-9.038, -3.185, 19.81], [-2.555, -5.205, 19.83], [-3.861, -7.414, 20.088], [-5.152, -11.044, 21.858], [-6.442, -13.116, 21.858], [-7.731, -15.188, 21.858], [-2.573, -2.757, 21.858], [-3.862, -4.829, 21.858], [-5.152, -6.9, 21.858], [-6.442, -8.972, 21.858], [-7.731, -11.044, 21.858], [-9.021, -13.116, 21.858], [-10.31, -15.188, 21.858], [-5.152, -2.757, 21.858], [-6.442, -4.829, 21.858], [-7.731, -6.9, 21.858], [-9.021, -8.972, 21.858], [-10.31, -11.044, 21.858], [-11.6, -13.116, 21.858], [-5.152, -15.188, 21.858], [-7.731, -2.757, 21.858], [-9.021, -4.829, 21.858], [-2.573, -6.9, 21.858], [-3.862, -8.972, 21.858], [-5.152, -9.663, 23.862], [-6.442, -11.735, 23.862], [-7.731, -13.807, 23.862], [-6.442, -15.879, 23.862], [-3.862, -3.447, 23.862], [-5.152, -5.519, 23.862], [-6.442, -7.591, 23.862], [-7.731, -9.663, 23.862], [-9.021, -11.735, 23.862], [-10.31, -13.807, 23.862], [-9.021, -15.879, 23.862], [-6.442, -3.447, 23.862], [-7.731, -5.519, 23.862], [-9.021, -7.591, 23.862], [-10.31, -9.663, 23.862], [-3.862, -11.735, 23.862], [-5.152, -13.807, 23.862], [-11.6, -15.879, 23.862], [-9.021, -3.447, 23.862], [-2.573, -5.519, 23.862], [-3.862, -7.591, 23.862]]}, "run_times": ["search of a film's placings with PET-MAD (180 atoms): 329 s on 16 vCPUs (AMD EPYC).", "r²SCAN+rVV10 relaxation of a slab, 2 runs (180 atoms): 251 to 4,867 s each on 60 vCPUs (AMD EPYC).", "r²SCAN+rVV10 relaxation of a slab, 5 runs (84 to 96 atoms): 83 to 4,872 s each on 16 vCPUs (AMD EPYC, Intel Xeon).", "r²SCAN+rVV10 levels of a slab (180 atoms): 1,002 s on 60 vCPUs (Intel Xeon)."]}